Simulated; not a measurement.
{"formula": "MoSe2", "space_group": "P6_3/mmc", "property": "the elastic constants, and the bulk, shear and Young's moduli", "method": {"name": "small strains, starting from the crystal as relaxed in SCAN", "program": "VASP 6.6.1", "run_in": "SCAN", "as_run": ["VASP strained the relaxed crystal, in SCAN."], "in_general": "The cell is strained slightly along each independent direction, its atoms are relaxed, and the elastic constants are read from the stresses, in the ground state's own method and magnetic order. The moduli are Hill's means for a dense polycrystal at 0 K. They say how a perfect crystal gives at first, and nothing of when it yields or breaks. Our DFT code, VASP or ABINIT gives the forces and stresses, and our own scripts fit the constants to them. Outside our DFT code they also relax the atoms, and they correct VASP's stress for its cutoff."}, "notes": ["VASP strained the relaxed crystal, in SCAN."], "caution": "Some of these results are doubtful; see the notes after them.", "structure": {"cell": {"a": 3.302, "c": 13.512}, "sites": [["Mo", "2c", "1/3", "2/3", 0.25], ["Se", "4f", "1/3", "2/3", 0.6276]], "relaxed_in": "SCAN", "starting_structure": "a calculated one from the Materials Project"}, "values": {"bulk_modulus_in_GPa": null, "shear_modulus_in_GPa": null, "Young's_modulus_in_GPa": null}, "notes_on_the_results": {"notes": ["Stiffness: no reliable result. Two cells with opposite strains lie on average 0.13 meV per atom lower than they would if their stress were linear in the strain, so the stresses give no reliable elastic constants. That happens where the atoms are about to shift off their places, and any strain of that kind tips them.", "A linear fit to the stresses all the same gives, in GPa, C₁₁ = 175, C₁₂ = 42.1, C₁₃ = 7.0, C₃₃ = 23.7, C₄₄ = 9.3 (atoms relaxed under strains of about 1%, x along a and y in the plane of a and b). Hill's mean of those gives a bulk modulus of 37.6 GPa and a shear modulus of 27.1 GPa. These numbers may be far off, and don't count as results."]}, "run_times": {"this_calculation": ["The learned potential PET-OMat, finite-difference Hessian to precondition DFT's relaxation, 5 runs (6 atoms): 9 to 17 s each on 4 vCPUs (AMD EPYC), summing to 74 s.", "VASP, SCAN relaxation in a fixed cell for the elastic constants, 3 runs (6 atoms, 243 k-points): from 58 s (1 step) to 2.9 min (3 steps) on 4 vCPUs (AMD EPYC), summing to 6.6 min.", "VASP, SCAN relaxation in a fixed cell for the elastic constants, 2 runs (6 atoms, 243 k-points): 6.7 min (6 steps) and 8.9 min (8 steps) on 16 vCPUs.", "Together these used 4.7 vCPU-hours."]}}